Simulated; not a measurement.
{"formula": "MnRuIr4", "space_group": "Pmmm", "property": "plasma frequency and Fermi velocity", "method": {"name": "r²SCAN", "program": "The DFT code and BoltzTraP2 26.3.1", "known_error": "In our tests on 28 metals, its plasma frequencies missed the measured ones by 13% in the median and were mostly too high, most of all in the magnets Fe and FeSn, at 1.7 and 2.6 times the measured."}, "notes": ["BoltzTraP2 interpolated the bands from 3666 irreducible k-points. The sums over the Fermi surface are at 300 K, without spin–orbit coupling. The plasma frequency is Drude's, unscreened. All electrons are taken to have one mean free path λ, which isn't calculated. Correlations that make electrons heavier are left out.", "These are the figures of the magnetic order that is given, and can change much with that order.", "The remaining notes are on the crystal's structure and ground state.", "r²SCAN can give a metal moments that are too large, or that the real one lacks, and can choose the wrong order."], "values": {"plasma_frequency_eV": 4.79, "rms_fermi_velocity_1e5_m_per_s": 3.65, "resistivity_times_mean_free_path_1e-16_ohm_m2": 8.69, "lowest_plasma_frequency_eV": 4.07, "highest_plasma_frequency_eV": 5.79, "resistivity_times_mean_free_path_along_best_axis_1e-16_ohm_m2": 6.11, "resistivity_times_mean_free_path_along_worst_axis_1e-16_ohm_m2": 11.1}, "structure": {"cell": {"a": 2.707, "b": 3.799, "c": 8.108}, "sites": [["Mn", "1a", 0, 0, 0], ["Ru", "1h", 0.5, 0.5, 0.5], ["Ir", "2q", 0, 0, 0.3346], ["Ir", "2t", 0.5, 0.5, 0.1638]], "relaxed_in": "r²SCAN", "starting_structure": "a calculated one from the Alexandria database"}, "ground_state": {"method": "r²SCAN", "program": "dft", "energy_above_hull_meV_per_atom": 52, "magnetic_order": "antiferromagnetic"}, "notes_on_the_results": {"notes": ["The plasma frequency is 5.79 eV along a, 4.32 along c and 4.07 along b, with a root mean square of 4.79. On their own k-mesh, these sums have 0.92 states per eV and atom at the Fermi level.", "The resistivity times λ is 6.11 × 10⁻¹⁶ Ω m² along a, 10.9 along c and 11.1 along b, with a harmonic mean of 8.69."]}, "run_times": {"this_property": ["r²SCAN single point with band energies, 21 runs (12 atoms, 560 k-points, spin-polarised): from 15 s (bands at 85 k-points) to 2.3 min (bands at 320 k-points) on 16 vCPUs, summing to 21 min.", "BoltzTraP2, band interpolation and Boltzmann transport, 4 runs (12 atoms): from 7 s (24 bands, 85 irreducible k-points) to 23 s (26 bands, 1,398 irreducible k-points) on 4 vCPUs (AMD EPYC), summing to 47 s.", "BoltzTraP2, band interpolation and Boltzmann transport (12 atoms, 26 bands, 3,666 irreducible k-points): 65 s on 32 vCPUs (AMD EPYC).", "Together these used 6.3 vCPU-hours."]}}